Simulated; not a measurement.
{"formula": "CaRh6Sb4", "space_group": "P-6m2", "property": "relaxed structure and formation energy", "method": {"name": "r²SCAN", "program": "dft", "known_error": "On compounds other than oxides and halides in our tests, it missed measured formation enthalpies by 0.06 eV per atom and volumes by 1.6% on average. Its competing phases and elements may have used any of our builds. Put on one zero, their energies agreed within 0.13 meV per atom in nine of ten, but about one magnetic run in fifty ended in another state."}, "notes": ["A learned potential took the relaxation's first steps, and DFT finished it. No distortion of lower symmetry was looked for, except any that an order of spins or orbitals brings, so the crystal may be unstable against one.", "The values with spin–orbit coupling rest on a further run, with no atom moved. All the others leave it out.", "The hull is built from a list of measured and predicted phases of these elements, in the same method. Most of those were relaxed by a learned potential and then loosely by DFT, which in a few left the potential's cell as it was.", "In our tests the cohesive energies of 22 transition metals missed by 0.4 eV per atom on average, and a compound carries its elements' errors in proportion.", "The states at the Fermi level are averaged over about 0.1 eV.", "A label such as Rh1 counts that element's sites, in the structure's order.", "The formation energy is relative to fcc Ca, fcc Rh and rhombohedral Sb.", "Our list of phases has no other structure of this formula, so none was compared."], "values": {"formation_energy_eV_per_atom": -0.613, "energy_above_hull_meV_per_atom": 0, "cohesive_energy_eV_per_atom": 4.7, "band_gap_eV": 0.0, "states_at_fermi_level_per_eV_per_atom": 0.49, "unenhanced_sommerfeld_coefficient_mJ_per_K2_per_mol_of_atoms": 1.16, "density_g_per_cm3": 9.54, "volume_Å3_per_atom": 18.11, "magnetic_order": "none", "formation_energy_with_spin_orbit_eV_per_atom": -0.605, "band_gap_with_spin_orbit_eV": 0.0, "states_at_fermi_level_with_spin_orbit_per_eV_per_atom": 0.5, "dimensions_of_bonding": 3, "is_polar": false, "nearest_neighbours_Å": {"Rh–Sb": 2.58, "Ca–Sb": 3.19}, "neighbours": {"Ca": "6 Sb at 3.19 Å and 6 Rh at 3.32 Å", "Rh1": "5 Sb (1 at 2.66 and 4 at 2.70 Å) and 6 Rh (2 at 2.99 and 4 at 3.07 Å)", "Rh2": "4 Sb (2 at 2.58 and 2 at 2.64 Å), 6 Rh (2 at 3.00 and 4 at 3.07 Å) and 2 Ca at 3.32 Å", "Sb1": "9 Rh (6 at 2.64 and 3 at 2.66 Å) [tricapped trigonal prism]", "Sb2": "6 Rh (2 at 2.58 and 4 at 2.70 Å) and 2 Ca at 3.19 Å"}, "shortest_distances_of_other_pairs_Å": {"Sb–Sb": 3.29, "Ca–Ca": 3.98}, "lowest_mixture_of_other_formulas": [{"formula": "Ca2Rh12Sb7", "space_group": "P-6", "share_of_atoms": 0.521, "formation_energy_eV_per_atom": -0.585, "structure_is_from": "Alexandria"}, {"formula": "Ca5Rh19Sb12", "space_group": "P-62m", "share_of_atoms": 0.297, "formation_energy_eV_per_atom": -0.666, "structure_is_by_analogy": true}, {"formula": "RhSb", "space_group": "Pnma", "share_of_atoms": 0.182, "formation_energy_eV_per_atom": -0.524, "structure_is_from": "the Materials Project"}], "energy_above_that_mixture_meV_per_atom": -15}, "structure": {"cell": {"a": 7.601, "c": 3.982}, "sites": [["Ca", "1a", 0, 0, 0], ["Rh", "3j", 0.5356, 0.4644, 0], ["Rh", "3k", 0.2019, 0.7981, 0.5], ["Sb", "1c", "1/3", "2/3", 0], ["Sb", "3k", 0.8111, 0.1889, 0.5]], "relaxed_in": "r²SCAN", "before_relaxation": {"source": "a calculated one, made by putting other elements into a structure from the Materials Project or the Crystallography Open Database and relaxing it with the learned potential PET-OMat", "space_group": "P-6m2", "cell": {"a": 7.657, "c": 4.008}, "sites": [["Ca", "1a", 0, 0, 0], ["Rh", "3j", 0.535, 0.465, 0], ["Rh", "3k", 0.2016, 0.7984, 0.5], ["Sb", "1c", "1/3", "2/3", 0], ["Sb", "3k", 0.8106, 0.1894, 0.5]]}}, "notes_on_the_results": {"notes": ["The relaxed crystal is itself among the listed phases, one built by analogy with a form of CaRh₆As₄.", "No lower state came from starting with parallel spins."]}, "run_times": {"relaxation_and_ground_state": ["r²SCAN single point, 5 runs (11 atoms): from 12 s (225 k-points, light settings) to 29 s (637 k-points) on 4 vCPUs (AMD EPYC), summing to 1.8 min.", "r²SCAN relaxation (11 atoms, 250 k-points, 4 steps): 12 s on 16 vCPUs (AMD EPYC).", "r²SCAN single point with band energies (11 atoms, 250 k-points, bands at 128 k-points): 16 s on 16 vCPUs (AMD EPYC).", "r²SCAN single point with density of states (11 atoms, 128 k-points, 1,024-point k-mesh for the density of states): 35 s on 4 vCPUs (AMD EPYC).", "r²SCAN+SOC single point with density of states (11 atoms, 128 k-points, 1,024-point k-mesh for the density of states): 38 s on 16 vCPUs (AMD EPYC).", "Together these used 27 vCPU-minutes."]}}